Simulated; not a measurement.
{"material": "amorphous Si₈₈Ca₁₂ oxynitride with 51% N", "nominal_atomic_percent": {"Ca": 4.8, "N": 30.58, "O": 29.38, "Si": 35.23}, "how_its_cells_were_made": "The learned potential PET-MAD-S 1.6 cooled 6 melts of about 98 atoms (starting temperature 3600 to 4000 K) at 79 to 89 K/ps, with its pressure corrected to DFT's, to 45% of their starting temperature, and then to 300 K in a few ps. VASP, in r²SCAN+rVV10 without spin, then relaxed each glass's atoms and volume at 0 K. Springs kept the hot anions from pairing. So fast a quench leaves more disorder than a real glass has, and the composition may really crystallise or unmix.", "cell": "Number 6 of 6. One cell's values scatter about the glass's.", "atoms_in_the_cell": {"Ca": 5, "N": 30, "O": 30, "Si": 35}, "structure": {"method": "A learned potential's quench, last relaxed in r²SCAN+rVV10 by our DFT code.", "cubic_cell_side_angstrom": 10.88, "positions_angstrom": {"Ca": [[9.95, 8.89, 6.24], [8.17, 4.95, 7.44], [0.91, 3.48, 0.26], [2.22, 7.0, 10.29], [7.74, 4.14, 0.36]], "N": [[6.13, 0.27, 3.61], [6.08, 6.27, 7.93], [8.47, 8.72, 0.05], [3.66, 0.19, 5.99], [4.65, 5.39, 5.51], [4.11, 4.56, 2.86], [5.99, 2.99, 4.49], [10.33, 2.15, 3.06], [0.5, 6.21, 8.69], [8.19, 1.46, 4.85], [3.77, 7.43, 6.68], [8.85, 10.87, 1.9], [8.05, 9.43, 4.59], [10.33, 10.61, 4.21], [9.55, 2.54, 0.38], [8.63, 6.12, 1.38], [1.42, 9.46, 2.27], [3.37, 2.99, 5.36], [6.45, 0.53, 6.31], [7.35, 2.21, 1.89], [8.68, 0.13, 10.05], [10.13, 8.7, 8.59], [0.52, 10.66, 7.37], [2.39, 6.35, 4.15], [1.84, 0.79, 3.97], [4.86, 2.01, 1.95], [0.43, 9.86, 10.31], [2.1, 5.03, 6.64], [6.25, 10.48, 0.99], [1.23, 1.09, 1.07]], "O": [[4.1, 9.76, 2.65], [1.06, 8.69, 4.68], [5.81, 3.8, 9.51], [10.49, 1.92, 8.77], [3.48, 3.65, 8.37], [4.2, 5.63, 10.03], [1.93, 5.43, 1.33], [10.25, 4.42, 6.92], [6.33, 8.46, 2.91], [9.05, 6.95, 7.15], [4.81, 9.77, 7.87], [2.2, 8.8, 8.46], [2.83, 9.5, 0.33], [0.45, 6.79, 5.99], [8.81, 6.35, 9.64], [10.54, 1.88, 5.95], [1.73, 2.26, 7.3], [9.52, 8.43, 2.61], [6.76, 3.11, 7.11], [6.5, 6.72, 10.65], [4.34, 7.88, 9.35], [5.09, 1.54, 8.12], [6.19, 1.57, 10.22], [8.02, 2.64, 9.06], [10.67, 6.41, 3.42], [8.11, 6.76, 3.98], [3.49, 3.39, 0.15], [6.23, 7.66, 5.53], [3.42, 7.34, 1.86], [2.15, 3.0, 2.42]], "Si": [[1.05, 10.09, 3.83], [0.87, 7.04, 4.45], [6.36, 2.41, 8.75], [6.86, 2.18, 5.8], [3.0, 8.91, 1.86], [4.92, 0.29, 7.06], [6.05, 1.33, 0.87], [7.12, 7.99, 4.27], [5.69, 9.92, 2.53], [7.2, 10.88, 4.9], [2.96, 1.32, 5.12], [0.79, 9.61, 8.61], [6.17, 1.95, 3.15], [9.88, 1.41, 4.58], [9.23, 1.75, 9.79], [3.08, 6.12, 5.75], [1.15, 1.71, 2.62], [7.9, 10.25, 0.56], [4.57, 4.02, 4.53], [4.22, 4.06, 9.71], [9.1, 1.75, 1.82], [8.1, 7.05, 0.08], [0.34, 1.42, 7.36], [0.51, 5.5, 7.13], [2.7, 3.49, 6.92], [9.64, 9.56, 9.97], [2.91, 5.88, 2.54], [3.74, 8.56, 7.97], [5.42, 6.64, 9.4], [9.23, 6.82, 2.76], [9.88, 7.0, 8.54], [9.17, 9.85, 3.23], [3.67, 3.23, 1.82], [1.39, 10.37, 0.74], [5.35, 6.66, 6.5]]}}, "density": {"method": "The volume that VASP's r²SCAN+rVV10 gave after the learned potential's quench.", "known_error": "It was 4% from the measured density (root mean square) in 45 oxide glasses and dense films.", "g_per_cm3": 2.69}, "thermal_conductivity": {"method": "Calculated by the harmonic theory of Allen and Feldman, in r²SCAN+rVV10 without spin, by our plane-wave PAW DFT code. That relaxed the cell's atoms again at its volume, to 0.003 eV/Å, and found its force constants by perturbation theory, at 500 eV and Γ. They were interpolated to 4×4×4 wavevectors, with the long-ranged forces of the Born charges. A mode's diffusivity sums its couplings to the others by the heat flux, and we gave that sum's delta function a Gaussian's standard deviation of 1.6 meV, which is four spacings of the lower half of the modes. The modes have Bose–Einstein statistics, and the structure is frozen at every temperature. Anharmonicity, the long free paths of sound waves, any electrons' heat and a film's interfaces are left out.", "known_error": "It usually reads low, and it failed its check on films. For about 55 bulk oxide glasses at room temperature, it gave a median 0.8 of the measured value, and 0.65 to 1.1 for eight in ten. About a quarter of those were measured as diffusivities, which we multiplied by our own heat capacities. For 19 oxide and nitride films the median was 0.8 too, but that range was 0.5 to 1.6, and it predicted the changes between one laboratory's films no better than assuming none. In–Zn and In–Ga–Zn oxides read 0.45 to 0.75, and no oxide of Hf or Zr could be checked. Other temperatures are nearly unchecked, and the cold values can be much lower still, as Si₃N₄'s was at 100 K.", "at_300_k_w_per_m_k": 1.07, "along_x_y_and_z_at_300_k_w_per_m_k": [1.12, 0.95, 1.12], "by_temperature_w_per_m_k": {"100 K": 0.448, "150 K": 0.675, "200 K": 0.844, "250 K": 0.97, "300 K": 1.07, "400 K": 1.2, "500 K": 1.28, "600 K": 1.33}}, "dielectric_response": {"method": "Perturbation theory in r²SCAN+rVV10 by our DFT code, on a shifted 2×2×2 mesh, with the ions' part from the harmonic modes at Γ. One soft mode can dominate that part in a cell.", "known_error": "These weren't themselves checked against measurements. In 356 oxide cells both constants were a median 2% above those of a method in VASP, whose static constant erred by about 25% against measured oxides. That one was 1.6 to 1.8 times too high for five of nine films with much La or Zr, and only 0.4 to 0.6 of the four highest measured constants, those of Nb₂O₅, SrTa₂O₆, LaLuO₃ and a bismuth borate.", "electronic_dielectric_constant": 3.09, "static_dielectric_constant": 7.12, "mean_born_charges_e": {"Ca": 2.45, "N": -2.18, "O": -1.89, "Si": 3.14}}, "run_times": ["r²SCAN+rVV10 relaxation, perturbation theory with a field and Allen–Feldman sums in our DFT code (100 atoms): 367 s on 16 vCPUs (AMD EPYC)."]}